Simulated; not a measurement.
{"material": "amorphous SiO₂/largely crystalline HfO₂ with an oxide layer of 75% Ge and 25% Nb", "family": "dipole layers between amorphous silica and largely crystalline hafnia", "design": {"dopant": "Nb", "codopant": "Ge", "share": 75}, "added_cations_1e14_per_cm2": {"Ge": 5.44, "Nb": 1.81}, "method": "Learned potentials made this structure. NEP89 quenched the two films, and PET-MAD relaxed them, and then, with every mass set to 25 u, melted the middle of the stack at 5000 K, held it at 3200 K for 4.5 ps, cooled it to 1400 K in 9 ps and then to 100 K, and relaxed it. r²SCAN at 500 eV (PAW, Γ point, dipole correction) then relaxed it for up to 12 steps, towards 0.12 eV/Å. Atoms tagged 0 stayed where the potentials put them, and those tagged 2 moved as one body. The undoped stacks' and crystalline oxides' values were calculated beforehand in the DFT code, with the same PAW files. A threshold shift is the vacuum step of a blank, which is the same stack with a layer of HfO₂, less this stack's.", "check_against_measurements": "This method missed its check: for six elements, differences between mean shifts were 0.32 V off, where 0.25 was allowed and predicting no change gives 0.44. That supports a large change's direction, and not its size. The other quantities are unchecked. No measured shift was compared for Ge. No measured shift was compared for Nb.", "limits": "There is no silicon channel, gate metal or fixed charge, and the layer was put at the interface by hand. The potentials have no explicit long-range electrostatics. PET-MAD's energies favour large dipoles more than r²SCAN's do, so it probably exaggerates differences between layers. The slab's free faces can set its gap. The melt's height is fixed by an assumed volume for each oxide, which the added thickness mostly repeats.", "note": "This is one small glass. Its step scatters from glass to glass by 0.6 to 1.2 V, depending on the layer, so only the mean of many is a prediction. A state's shares are as the DFT code divides it among the atoms, and another division would give other shares.", "zero_of_the_shifts": "The blank only adds HfO₂ to HfO₂, which should shift nothing, yet its vacuum step lies 0.26 ± 0.05 V from that of the stack with no layer, for an unknown cause. So the zero of these shifts is unsure by about that much, and those from the blank were mostly more negative than the measured ones. This layer's mean shift is negative from the blank and positive from the stack with no layer, so the calculation doesn't show which way it moves a threshold.", "threshold_shift_of_all_cells_V": {"mean": -0.084, "standard_error": 0.078, "cells": 128, "mean_from_the_stack_with_no_layer": 0.18}, "r2SCAN": {"vacuum_step_hafnia_less_silica_eV": -1.758, "slab_gap_eV": 3.71, "highest_filled_state_shares": {"Si": 0.0, "O": 0.95, "Hf": 0.03, "Ge": 0.01, "Nb": 0.0}, "lowest_empty_state_shares": {"Si": 0.0, "O": 0.33, "Hf": 0.05, "Ge": 0.03, "Nb": 0.59}, "threshold_shift_V": 0.362, "largest_force_left_eV_per_angstrom": 0.117, "dopants": {"Ge": {"effective_coordination_number": 4.09, "oxygen_bond_angstrom": 1.764, "share_of_its_oxygens_on_Si": 0.14, "share_of_its_oxygens_on_Hf": 0.59}, "Nb": {"effective_coordination_number": 4.11, "oxygen_bond_angstrom": 1.868, "share_of_its_oxygens_on_Si": 0.11, "share_of_its_oxygens_on_Hf": 0.44}}, "Si_O_Si_bridges": 46, "oxygens_on_one_Si": 4, "O_O_bonds": 0}, "structure_from_the_learned_potentials": {"cell_angstrom": [10.5, 10.5, 29.0], "elements": "Si O O Si O O O O O O O O O O Si O O O O Si O Si O Si O O O Si O O Si O Si Si O O O O O Si O O Si Si Si Si Si O O O O O O Si Si O O O Si Si Si Si O O O O O O Si Si O O O O Hf O O Hf Hf O O Hf O O O O O Hf Hf O O Hf Hf O O Hf O O O O O Hf O O O Hf Hf Hf O O Hf O O O Hf O O O O O O O O Hf O Hf Hf Hf Hf O O O O O O O O Hf Hf Hf Hf O O O Ge Nb O O O O O Ge O Ge O O Ge O O O O Nb O O O Ge Ge O O", "tags": "1001111100110100100000001010110110011001000101000001100100111100111110012212212222211111122211212111212122211212122211221122112121112212122211111111111111111111111111111", "positions_angstrom": [[5.197, 5.288, 9.783], [6.033, 1.217, 6.187], [3.886, 8.082, 8.503], [2.893, 4.272, 11.455], [1.018, 1.428, 11.804], [0.412, 6.808, 11.55], [10.045, 0.516, 9.802], [6.619, 4.702, 10.319], [4.447, 2.524, 7.913], [1.002, 2.716, 5.15], [3.206, 2.878, 12.199], [5.348, 4.416, 14.04], [8.086, 0.843, 7.872], [1.462, 8.05, 9.603], [3.244, 1.565, 8.443], [6.092, 9.52, 7.719], [1.275, 4.287, 11.296], [9.304, 9.105, 7.921], [6.905, 5.936, 5.915], [1.547, 9.244, 5.754], [5.449, 5.414, 8.166], [9.769, 4.477, 8.382], [0.288, 3.91, 7.282], [2.596, 6.413, 5.877], [7.213, 2.122, 13.917], [10.462, 9.365, 5.474], [7.896, 9.736, 10.016], [6.982, 0.121, 6.889], [2.505, 2.937, 16.025], [3.851, 4.389, 10.114], [2.14, 1.703, 5.765], [3.905, 9.5, 15.233], [3.98, 6.891, 12.045], [4.805, 9.402, 8.69], [7.857, 9.764, 5.821], [8.832, 3.474, 9.25], [4.833, 7.199, 13.376], [8.753, 5.523, 7.692], [1.642, 5.239, 5.279], [2.614, 1.503, 11.598], [5.622, 3.816, 6.014], [9.032, 7.354, 5.858], [8.516, 5.862, 6.128], [7.63, 1.426, 12.506], [4.952, 2.414, 6.363], [10.361, 0.382, 11.415], [9.152, 8.893, 6.286], [4.192, 6.049, 5.857], [2.104, 0.169, 5.213], [2.278, 7.878, 5.172], [9.487, 4.816, 5.267], [2.86, 1.644, 9.997], [0.461, 9.384, 11.684], [5.515, 5.344, 6.53], [2.284, 7.912, 8.254], [5.358, 9.387, 10.234], [2.138, 6.531, 7.432], [2.01, 1.713, 7.401], [8.876, 10.333, 8.903], [1.317, 8.098, 11.201], [0.09, 5.339, 10.976], [8.004, 3.918, 10.597], [3.814, 0.082, 8.281], [1.738, 9.137, 7.357], [0.126, 5.41, 9.372], [9.114, 0.742, 12.391], [4.889, 6.623, 10.698], [3.295, 0.27, 12.418], [6.743, 9.467, 11.101], [0.465, 4.179, 5.692], [3.65, 2.209, 5.415], [7.276, 8.169, 11.934], [7.328, 10.092, 23.784], [2.08, 3.081, 23.801], [7.656, 8.311, 19.753], [2.08, 10.085, 23.789], [4.524, 6.578, 23.85], [2.432, 8.258, 19.622], [5.952, 3.081, 22.31], [9.768, 3.084, 23.847], [7.328, 3.088, 23.777], [0.707, 10.086, 22.317], [9.769, 6.588, 23.841], [1.345, 8.044, 14.936], [8.702, 8.872, 14.357], [8.756, 6.62, 19.893], [8.776, 10.052, 20.12], [5.199, 2.964, 18.264], [7.61, 4.869, 19.737], [2.08, 6.588, 23.8], [4.524, 3.076, 23.845], [0.71, 3.087, 22.326], [2.439, 4.822, 19.756], [9.103, 4.796, 18.299], [10.093, 4.835, 22.032], [5.07, 10.092, 18.58], [2.116, 8.333, 21.838], [3.548, 10.044, 19.998], [6.242, 10.048, 20.226], [3.916, 1.255, 18.143], [7.364, 8.335, 21.832], [10.218, 6.604, 18.388], [10.091, 8.337, 22.026], [1.048, 6.543, 20.143], [2.119, 4.838, 21.844], [8.622, 8.336, 23.414], [3.372, 1.328, 23.423], [7.697, 1.3, 19.783], [3.59, 3.143, 19.864], [7.366, 4.843, 21.828], [2.581, 1.383, 19.748], [4.523, 10.078, 23.848], [5.855, 3.041, 16.403], [9.769, 10.086, 23.84], [8.619, 1.336, 23.412], [7.363, 1.336, 21.826], [1.402, 1.93, 18.213], [6.25, 6.63, 20.165], [10.092, 1.339, 22.028], [4.836, 1.329, 22.026], [1.413, 7.806, 17.925], [6.195, 4.904, 18.298], [4.842, 4.832, 22.035], [3.372, 8.328, 23.423], [6.246, 3.031, 20.097], [5.122, 6.615, 18.178], [8.62, 4.835, 23.415], [2.224, 9.019, 16.333], [5.954, 10.082, 22.315], [0.971, 3.234, 20.217], [9.359, 1.185, 18.425], [3.712, 8.636, 17.882], [2.116, 1.34, 21.838], [4.84, 8.329, 22.032], [6.582, 0.244, 12.108], [7.329, 6.587, 23.794], [8.728, 3.059, 20.021], [0.71, 6.586, 22.323], [5.958, 6.582, 22.32], [3.375, 4.829, 23.428], [10.161, 3.124, 18.589], [7.161, 6.484, 14.533], [3.6, 6.567, 19.618], [1.859, 5.469, 15.292], [10.102, 10.078, 18.745], [8.328, 7.473, 13.458], [0.989, 10.053, 19.92], [10.215, 2.664, 16.36], [3.209, 5.518, 12.4], [1.871, 0.468, 14.926], [6.288, 8.354, 18.209], [2.338, 4.553, 16.66], [9.94, 6.47, 16.456], [3.533, 0.312, 14.166], [1.164, 4.766, 18.048], [7.598, 2.588, 11.381], [5.785, 2.833, 14.704], [9.335, 8.522, 18.329], [2.817, 8.012, 11.817], [4.876, 6.484, 16.186], [6.42, 1.176, 18.245], [1.162, 1.618, 16.336], [9.875, 6.327, 13.747], [0.757, 10.255, 17.159], [3.672, 4.702, 17.808], [0.45, 6.564, 15.086], [5.463, 6.091, 14.606], [4.518, 1.685, 14.425], [9.078, 4.864, 11.424]]}, "structure_after_r2SCAN": {"cell_angstrom": [10.5, 10.5, 29.0], "elements": "Si O O Si O O O O O O O O O O Si O O O O Si O Si O Si O O O Si O O Si O Si Si O O O O O Si O O Si Si Si Si Si O O O O O O Si Si O O O Si Si Si Si O O O O O O Si Si O O O O Hf O O Hf Hf O O Hf O O O O O Hf Hf O O Hf Hf O O Hf O O O O O Hf O O O Hf Hf Hf O O Hf O O O Hf O O O O O O O O Hf O Hf Hf Hf Hf O O O O O O O O Hf Hf Hf Hf O O O Ge Nb O O O O O Ge O Ge O O Ge O O O O Nb O O O Ge Ge O O", "tags": "1001111100110100100000001010110110011001000101000001100100111100111110012212212222211111122211212111212122211212122211221122112121112212122211111111111111111111111111111", "positions_angstrom": [[5.295, 5.247, 9.779], [6.033, 1.217, 6.187], [3.886, 8.082, 8.503], [2.992, 4.194, 11.428], [1.086, 1.288, 11.813], [0.641, 6.623, 11.606], [10.077, 0.454, 9.802], [6.741, 4.716, 10.307], [4.447, 2.524, 7.913], [1.002, 2.716, 5.15], [3.245, 2.82, 12.232], [5.54, 4.477, 13.893], [8.086, 0.843, 7.872], [1.442, 8.005, 9.596], [3.244, 1.565, 8.443], [6.092, 9.52, 7.719], [1.396, 4.152, 11.14], [9.304, 9.105, 7.921], [6.905, 5.936, 5.915], [1.547, 9.244, 5.754], [5.449, 5.414, 8.166], [9.769, 4.477, 8.382], [0.288, 3.91, 7.282], [2.596, 6.413, 5.877], [7.354, 2.14, 13.886], [10.462, 9.365, 5.474], [7.883, 9.754, 10.018], [6.982, 0.121, 6.889], [2.525, 3.056, 15.792], [4.014, 4.281, 10.145], [2.14, 1.703, 5.765], [4.076, 9.551, 15.189], [4.017, 6.856, 11.982], [4.805, 9.402, 8.69], [7.857, 9.764, 5.821], [8.871, 3.432, 9.224], [4.876, 7.194, 13.3], [8.753, 5.523, 7.692], [1.642, 5.239, 5.279], [2.672, 1.454, 11.589], [5.622, 3.816, 6.014], [9.032, 7.354, 5.858], [8.516, 5.862, 6.128], [7.696, 1.403, 12.479], [4.952, 2.414, 6.363], [10.404, 0.278, 11.404], [9.152, 8.893, 6.286], [4.192, 6.049, 5.857], [2.104, 0.169, 5.213], [2.278, 7.878, 5.172], [9.487, 4.816, 5.267], [2.868, 1.653, 9.995], [0.433, 9.253, 11.681], [5.515, 5.344, 6.53], [2.284, 7.912, 8.254], [5.341, 9.405, 10.237], [2.138, 6.531, 7.432], [2.01, 1.713, 7.401], [8.877, 10.327, 8.902], [1.356, 8.005, 11.198], [0.198, 5.226, 10.958], [8.09, 3.871, 10.594], [3.814, 0.082, 8.281], [1.738, 9.137, 7.357], [0.112, 5.419, 9.371], [9.157, 0.676, 12.365], [4.944, 6.589, 10.656], [3.427, 0.24, 12.371], [6.721, 9.509, 11.095], [0.465, 4.179, 5.692], [3.65, 2.209, 5.415], [7.224, 8.241, 11.983], [7.379, 10.209, 23.585], [2.131, 3.198, 23.603], [7.701, 8.439, 19.555], [2.131, 10.203, 23.59], [4.574, 6.695, 23.652], [2.473, 8.355, 19.447], [6.003, 3.198, 22.111], [9.818, 3.202, 23.649], [7.378, 3.205, 23.579], [0.758, 10.203, 22.119], [9.82, 6.705, 23.642], [1.452, 8.142, 14.78], [8.461, 9.223, 14.492], [8.788, 6.742, 19.706], [8.825, 10.175, 19.94], [5.215, 3.081, 18.101], [7.634, 4.993, 19.529], [2.131, 6.705, 23.601], [4.574, 3.193, 23.646], [0.76, 3.204, 22.128], [2.456, 4.897, 19.547], [9.117, 4.928, 18.096], [10.144, 4.953, 21.833], [5.117, 10.202, 18.376], [2.167, 8.451, 21.639], [3.598, 10.152, 19.804], [6.285, 10.156, 20.021], [3.941, 1.364, 17.946], [7.415, 8.452, 21.634], [10.246, 6.726, 18.206], [10.142, 8.454, 21.827], [1.084, 6.654, 19.951], [2.17, 4.955, 21.646], [8.673, 8.453, 23.216], [3.423, 1.446, 23.224], [7.74, 1.415, 19.585], [3.622, 3.23, 19.729], [7.417, 4.961, 21.63], [2.622, 1.479, 19.551], [4.574, 10.195, 23.649], [5.963, 3.184, 16.282], [9.82, 10.203, 23.642], [8.67, 1.453, 23.213], [7.414, 1.454, 21.627], [1.453, 2.084, 18.013], [6.286, 6.767, 19.974], [10.142, 1.456, 21.829], [4.887, 1.446, 21.828], [1.453, 7.922, 17.746], [6.188, 5.038, 18.127], [4.892, 4.949, 21.836], [3.423, 8.445, 23.225], [6.284, 3.153, 19.907], [5.13, 6.756, 18.022], [8.67, 4.953, 23.216], [2.304, 9.123, 16.185], [6.005, 10.199, 22.116], [0.987, 3.366, 20.008], [9.398, 1.302, 18.24], [3.766, 8.704, 17.742], [2.167, 1.458, 21.639], [4.891, 8.447, 21.834], [6.58, 0.283, 12.106], [7.38, 6.704, 23.595], [8.755, 3.182, 19.798], [0.761, 6.704, 22.124], [6.009, 6.699, 22.122], [3.426, 4.946, 23.229], [10.178, 3.248, 18.364], [7.086, 6.704, 14.783], [3.627, 6.65, 19.435], [1.736, 5.504, 15.047], [10.152, 10.199, 18.545], [8.144, 7.776, 13.64], [1.032, 10.177, 19.733], [10.25, 2.769, 16.156], [3.254, 5.476, 12.346], [2.043, 0.5, 14.86], [6.33, 8.456, 18.003], [2.338, 4.671, 16.436], [9.938, 6.655, 16.278], [3.708, 0.348, 14.104], [1.166, 4.906, 17.827], [7.644, 2.532, 11.33], [5.922, 2.897, 14.601], [9.371, 8.647, 18.146], [2.88, 7.996, 11.757], [4.654, 6.465, 16.057], [6.448, 1.287, 18.065], [1.205, 1.731, 16.153], [9.758, 6.742, 13.632], [0.816, 10.37, 17.006], [3.635, 4.697, 17.653], [0.443, 6.738, 14.909], [5.461, 6.116, 14.563], [4.659, 1.738, 14.365], [9.224, 4.703, 11.454]]}, "run_times": ["melt and quench of 2 cells with the learned potential PET-MAD, 64 runs (169 atoms): 3,325 to 6,371 s each on 4 vCPUs (AMD EPYC, Intel Xeon).", "r²SCAN relaxation, 128 runs (169 atoms): 109 to 1,990 s each on 16 vCPUs (AMD EPYC, Intel Xeon).", "HSE06 single point, 4 runs (169 atoms): 419 to 728 s each on 16 vCPUs (AMD EPYC, Intel Xeon)."]}